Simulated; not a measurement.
{"material": "Au(001) on MoN(10−10) (δ-MoN structure)", "family": "metal films on conducting carbides and nitrides", "design": {"metal": "Au(001)", "substrate": "MoN(10-10)"}, "interface": "Au(001) on MoN(10−10) (δ-MoN structure)", "metal_structure": "fcc", "model": "A clean film on a clean face, at 0 K. It is strained to a common cell with at least six of its atoms to a layer, and never to a smaller one or a multiple of that, even where the two lattices match, so it usually meets the face at many different sites. The work of adhesion is the work to part them, or twice the metal's surface energy if that is less. The contact angle follows from it by the Young–Dupré equation.", "method": "r²SCAN+rVV10 with PAW at 450 eV, in the DFT code. The learned potential PET-MAD searched for the face's reconstruction and the film's placing, and DFT relaxed the lowest that it found, with the ceramic's lower half held and the film's outer layers rigid. There is no dipole correction. Each material's crystal and surface energy, and an insulator's band edges, were calculated once beforehand, and aren't among this design's timed runs.", "check_against_measurements": {"summary": "The work of adhesion was compared with published wetting, mostly read at second hand (Samsonov 1980, Xiao 1996, Nicholas 1998, Frage 2002, and others). Nearly all is of liquid drops, whose works were divided by 0.78, the median ratio of the liquids' measured tensions to the calculated surface energies. Only six pairs on these crystals were scored, too few for a verdict. Changes between Ag, Cu, Co and Ni on TiN were 0.89 J/m² off, against 1.68 for predicting none. The one change of substrate was 2.7 J/m² off, against a single doubtful angle for Co on ZrN, so the least change is supported only for a change of metal. On TiN and TiC, Ag, Cu, Co and Sn came out 0.5 to 1.2 J/m² too high. Pairs that reacted in the laboratory or were disputed were left out, though some are allowed here, such as Co on TiC. The angle was not scored, and the height is unchecked. Those six are all on the rock salt structure. Two that were found later, Cu on Mo₂C and Ag on Ti₂SnC, were missed by 0.1 and 0.2 J/m². The second was calculated to wet fully, so its value is just twice silver's surface energy. The other structures are unchecked, as are films of Sb, Bi and compounds.", "properties": {"work of adhesion": {"bar": "missed, with an error in a change of 1.30 J/m² where at most 0.45 was allowed, on 4 independent changes where 8 were needed", "least_change_taken_as_resolved": "1.5 J/m²"}}}, "work_of_adhesion_J_per_m2": 1.95, "work_to_part_J_per_m2": 1.95, "work_to_part_before_sides_relax_J_per_m2": 2.3, "work_to_part_by_PET_MAD_J_per_m2": 0.94, "given_back_as_sides_relax_J_per_m2": {"film": 0.17, "ceramic": 0.18}, "contact_angle_degrees": 66, "metal_surface_energy_J_per_m2": 1.39, "ceramic_surface_energy_mean_of_both_faces_J_per_m2": 2.47, "first_layer_above_highest_ceramic_atom_angstrom": 1.87, "first_layer_to_nearest_ceramic_atom": {"Au–N": {"least_angstrom": 2.17, "mean_angstrom": 2.61, "film_atoms": 15, "film_atoms_near_the_least": 9, "near_means_within_angstrom": 0.35}, "Au–Mo": {"least_angstrom": 2.72, "mean_angstrom": 3.0, "film_atoms": 15, "film_atoms_near_the_least": 9, "near_means_within_angstrom": 0.35}}, "in_the_top_angstrom_of_a_cell_of_the_bare_face": "3 N and 4 Mo", "area_angstrom2": 128.9, "film_principal_strains": [0.0699, -0.0446], "angle_as_laid_between_film_shortest_in_plane_bond_and_face_shortest_repeat_degrees": 14.3, "k_mesh": [3, 2, 1], "crystals": ["MoN is indexed in P63mc, with a = 5.723 Å, c = 5.630 Å, as DFT relaxed it. It started from the Crystallography Open Database's entry 1532798, which PET-MAD relaxed first."], "structure_relaxed_by_PET_MAD": {"cell_angstrom": [[-11.447, 0.0, 0.0], [5.723, -11.26, 0.0], [0.0, 0.0, 27.96]], "elements": ["N", "N", "N", "N", "N", "N", "N", "N", "Mo", "Mo", "Mo", "Mo", "Mo", "Mo", "Mo", "Mo", "Mo", "Mo", "Mo", "Mo", "Mo", "Mo", "Mo", "Mo", "N", "N", "N", "N", "N", "N", "N", "N", "N", "N", "N", "N", "N", "N", "N", "N", "Mo", "Mo", "Mo", "Mo", "Mo", "Mo", "Mo", "Mo", "Mo", "Mo", "Mo", "Mo", "Mo", "Mo", "Mo", "Mo", "N", "N", "N", "N", "N", "N", "N", "N", "N", "N", "N", "N", "N", "N", "N", "N", "Mo", "Mo", "Mo", "Mo", "Mo", "Mo", "Mo", "Mo", "Mo", "Mo", "Mo", "Mo", "Mo", "Mo", "Mo", "Mo", "N", "N", "N", "N", "N", "N", "N", "N", "N", "N", "N", "N", "N", "N", "N", "N", "Mo", "Mo", "Mo", "Mo", "Mo", "Mo", "Mo", "Mo", "Mo", "Mo", "Mo", "Mo", "Mo", "Mo", "Mo", "Mo", "N", "N", "N", "N", "N", "N", "N", "N", "Au", "Au", "Au", "Au", "Au", "Au", "Au", "Au", "Au", "Au", "Au", "Au", "Au", "Au", "Au", "Au", "Au", "Au", "Au", "Au", "Au", "Au", "Au", "Au", "Au", "Au", "Au", "Au", "Au", "Au", "Au", "Au", "Au", "Au", "Au", "Au", "Au", "Au", "Au", "Au", "Au", "Au", "Au", "Au", "Au", "Au", "Au", "Au", "Au", "Au", "Au", "Au", "Au", "Au", "Au", "Au", "Au", "Au", "Au", "Au"], "positions_angstrom": [[-4.288, -1.444, 5.59], [-10.011, -1.444, 5.59], [1.436, -7.074, 5.59], [-4.288, -7.074, 5.59], [-1.424, -1.434, 5.5], [-7.148, -1.434, 5.5], [-7.148, -7.064, 5.5], [-1.424, -7.064, 5.5], [-2.812, -2.805, 6.243], [-8.536, -2.805, 6.243], [2.911, -8.435, 6.243], [-2.812, -8.435, 6.243], [-0.028, -0.058, 6.238], [-5.752, -0.058, 6.238], [-5.752, -5.687, 6.238], [-0.028, -5.687, 6.238], [-0.038, -2.807, 6.262], [-5.762, -2.807, 6.262], [-5.762, -8.437, 6.262], [-0.038, -8.437, 6.262], [-2.816, -5.682, 6.24], [-8.539, -5.682, 6.24], [-2.816, -0.052, 6.24], [-8.539, -0.052, 6.24], [-1.422, -4.247, 5.604], [-7.145, -4.247, 5.604], [4.302, -9.876, 5.604], [-1.422, -9.876, 5.604], [-4.288, -4.239, 6.772], [1.435, -4.239, 6.772], [1.435, -9.869, 6.772], [-4.288, -9.869, 6.772], [-0.004, -1.382, 7.83], [-5.728, -1.382, 7.83], [-5.728, -7.012, 7.83], [-0.004, -7.012, 7.83], [-2.849, -1.468, 7.829], [-8.572, -1.468, 7.829], [2.875, -7.098, 7.829], [-2.849, -7.098, 7.829], [-4.236, -5.621, 8.526], [1.488, -5.621, 8.526], [1.488, -11.251, 8.526], [-4.236, -11.251, 8.526], [-1.493, -5.609, 8.553], [-7.216, -5.609, 8.553], [4.231, -11.239, 8.553], [-1.493, -11.239, 8.553], [-4.334, -2.847, 8.55], [1.39, -2.847, 8.55], [1.39, -8.477, 8.55], [-4.334, -8.477, 8.55], [-1.375, -2.837, 8.59], [-7.099, -2.837, 8.59], [-7.099, -8.467, 8.59], [-1.375, -8.467, 8.59], [-0.0, -4.354, 9.42], [-5.723, -4.354, 9.42], [-5.723, -9.984, 9.42], [-0.0, -9.984, 9.42], [-2.862, -4.176, 9.421], [-8.585, -4.176, 9.421], [2.862, -9.806, 9.421], [-2.862, -9.806, 9.421], [-1.422, -1.441, 10.282], [-7.149, -1.444, 10.286], [-7.146, -7.074, 10.277], [-1.425, -7.075, 10.278], [-4.299, -1.375, 10.26], [-10.017, -1.372, 10.264], [1.428, -7.001, 10.257], [-4.297, -7.002, 10.257], [0.074, -2.829, 11.095], [-5.659, -2.83, 11.105], [-5.642, -8.456, 11.1], [0.082, -8.458, 11.095], [-2.796, -0.021, 11.18], [-8.52, -0.02, 11.19], [-8.523, -5.642, 11.168], [-2.802, -5.644, 11.164], [-2.932, -2.793, 11.179], [-8.652, -2.794, 11.189], [2.799, -8.429, 11.169], [-2.927, -8.432, 11.175], [-5.791, -5.685, 11.152], [-0.07, -5.682, 11.147], [-5.783, -0.051, 11.148], [-0.053, -0.051, 11.156], [-4.301, -4.272, 11.896], [1.416, -4.278, 11.892], [1.427, -9.895, 11.89], [-4.299, -9.897, 11.909], [-1.42, -4.186, 11.883], [-7.141, -4.187, 11.905], [4.306, -9.812, 11.893], [-1.41, -9.804, 11.893], [-2.862, -1.403, 12.862], [-8.583, -1.402, 12.834], [2.86, -7.03, 12.732], [-2.856, -7.029, 12.732], [-0.027, -1.409, 14.042], [-5.701, -1.393, 14.043], [-5.727, -7.031, 14.049], [-0.003, -7.028, 14.024], [-1.453, -5.596, 13.534], [-7.173, -5.609, 13.519], [4.323, -11.219, 13.497], [-1.388, -11.225, 13.511], [-4.291, -5.612, 13.522], [1.424, -5.612, 13.517], [1.394, -11.215, 13.505], [-4.339, -11.242, 13.531], [-1.388, -2.844, 13.483], [-7.104, -2.818, 13.512], [-7.16, -8.451, 13.505], [-1.425, -8.445, 13.502], [-4.331, -2.837, 13.482], [1.383, -2.833, 13.493], [1.453, -8.461, 13.526], [-4.275, -8.45, 13.511], [-2.887, -4.172, 14.166], [-8.599, -4.191, 14.141], [2.889, -9.871, 14.171], [-2.848, -9.854, 14.144], [-0.014, -4.242, 14.202], [-5.726, -4.242, 14.211], [-5.72, -9.82, 14.207], [0.015, -9.812, 14.211], [-15.163, -3.298, 16.349], [-12.599, -2.384, 16.367], [-9.916, -1.64, 16.134], [-18.73, -1.213, 16.142], [-14.372, -6.906, 15.756], [-11.935, -5.54, 16.38], [-9.242, -4.538, 16.355], [-17.879, -4.018, 16.413], [-13.7, -9.574, 16.36], [-10.986, -8.615, 16.362], [-8.545, -7.193, 15.753], [-5.735, -7.063, 16.268], [-16.037, -0.506, 16.356], [-7.76, -10.841, 16.352], [-5.056, -10.11, 16.408], [-16.987, -2.236, 18.403], [-14.323, -1.442, 18.422], [-11.658, -0.642, 18.402], [-8.978, 0.02, 18.368], [-16.182, -5.29, 18.307], [-13.563, -4.485, 18.358], [-10.915, -3.646, 18.366], [-8.226, -2.894, 18.37], [-15.474, -8.175, 18.308], [-12.814, -7.466, 18.292], [-10.106, -6.698, 18.283], [-7.456, -5.959, 18.306], [-12.011, -10.501, 18.356], [-9.364, -9.663, 18.36], [-6.749, -8.842, 18.3], [-15.278, -3.32, 20.41], [-12.607, -2.569, 20.41], [-9.936, -1.819, 20.41], [-18.712, -1.068, 20.41], [-14.514, -6.322, 20.41], [-11.843, -5.572, 20.41], [-9.172, -4.821, 20.41], [-17.948, -4.071, 20.41], [-13.751, -9.325, 20.41], [-11.08, -8.574, 20.41], [-8.409, -7.824, 20.41], [-5.738, -7.073, 20.41], [-16.041, -0.317, 20.41], [-7.646, -10.826, 20.41], [-4.975, -10.076, 20.41], [-16.995, -2.194, 22.46], [-14.324, -1.443, 22.46], [-11.653, -0.693, 22.46], [-8.982, 0.058, 22.46], [-16.231, -5.196, 22.46], [-13.56, -4.446, 22.46], [-10.89, -3.695, 22.46], [-8.219, -2.945, 22.46], [-15.468, -8.199, 22.46], [-12.797, -7.448, 22.46], [-10.126, -6.698, 22.46], [-7.456, -5.947, 22.46], [-12.034, -10.451, 22.46], [-9.363, -9.7, 22.46], [-6.692, -8.95, 22.46]]}, "structure_relaxed_by_DFT": {"cell_angstrom": [[-11.447, 0.0, 0.0], [5.723, -11.26, 0.0], [0.0, 0.0, 27.96]], "elements": ["N", "N", "N", "N", "N", "N", "N", "N", "Mo", "Mo", "Mo", "Mo", "Mo", "Mo", "Mo", "Mo", "Mo", "Mo", "Mo", "Mo", "Mo", "Mo", "Mo", "Mo", "N", "N", "N", "N", "N", "N", "N", "N", "N", "N", "N", "N", "N", "N", "N", "N", "Mo", "Mo", "Mo", "Mo", "Mo", "Mo", "Mo", "Mo", "Mo", "Mo", "Mo", "Mo", "Mo", "Mo", "Mo", "Mo", "N", "N", "N", "N", "N", "N", "N", "N", "N", "N", "N", "N", "N", "N", "N", "N", "Mo", "Mo", "Mo", "Mo", "Mo", "Mo", "Mo", "Mo", "Mo", "Mo", "Mo", "Mo", "Mo", "Mo", "Mo", "Mo", "N", "N", "N", "N", "N", "N", "N", "N", "N", "N", "N", "N", "N", "N", "N", "N", "Mo", "Mo", "Mo", "Mo", "Mo", "Mo", "Mo", "Mo", "Mo", "Mo", "Mo", "Mo", "Mo", "Mo", "Mo", "Mo", "N", "N", "N", "N", "N", "N", "N", "N", "Au", "Au", "Au", "Au", "Au", "Au", "Au", "Au", "Au", "Au", "Au", "Au", "Au", "Au", "Au", "Au", "Au", "Au", "Au", "Au", "Au", "Au", "Au", "Au", "Au", "Au", "Au", "Au", "Au", "Au", "Au", "Au", "Au", "Au", "Au", "Au", "Au", "Au", "Au", "Au", "Au", "Au", "Au", "Au", "Au", "Au", "Au", "Au", "Au", "Au", "Au", "Au", "Au", "Au", "Au", "Au", "Au", "Au", "Au", "Au"], "positions_angstrom": [[-4.288, -1.444, 5.59], [-10.011, -1.444, 5.59], [1.436, -7.074, 5.59], [-4.288, -7.074, 5.59], [-1.424, -1.434, 5.5], [-7.148, -1.434, 5.5], [-7.148, -7.064, 5.5], [-1.424, -7.064, 5.5], [-2.812, -2.805, 6.243], [-8.536, -2.805, 6.243], [2.911, -8.435, 6.243], [-2.812, -8.435, 6.243], [-0.028, -0.058, 6.238], [-5.752, -0.058, 6.238], [-5.752, -5.687, 6.238], [-0.028, -5.687, 6.238], [-0.038, -2.807, 6.262], [-5.762, -2.807, 6.262], [-5.762, -8.437, 6.262], [-0.038, -8.437, 6.262], [-2.816, -5.682, 6.24], [-8.539, -5.682, 6.24], [-2.816, -0.052, 6.24], [-8.539, -0.052, 6.24], [-1.422, -4.247, 5.604], [-7.145, -4.247, 5.604], [4.302, -9.876, 5.604], [-1.422, -9.876, 5.604], [-4.288, -4.239, 6.772], [1.435, -4.239, 6.772], [1.435, -9.869, 6.772], [-4.288, -9.869, 6.772], [-0.004, -1.382, 7.83], [-5.728, -1.382, 7.83], [-5.728, -7.012, 7.83], [-0.004, -7.012, 7.83], [-2.849, -1.468, 7.829], [-8.572, -1.468, 7.829], [2.875, -7.098, 7.829], [-2.849, -7.098, 7.829], [-4.236, -5.621, 8.526], [1.488, -5.621, 8.526], [1.488, -11.251, 8.526], [-4.236, -11.251, 8.526], [-1.493, -5.609, 8.553], [-7.216, -5.609, 8.553], [4.231, -11.239, 8.553], [-1.493, -11.239, 8.553], [-4.334, -2.847, 8.55], [1.39, -2.847, 8.55], [1.39, -8.477, 8.55], [-4.334, -8.477, 8.55], [-1.375, -2.837, 8.59], [-7.099, -2.837, 8.59], [-7.099, -8.467, 8.59], [-1.375, -8.467, 8.59], [0.0, -4.354, 9.42], [-5.723, -4.354, 9.42], [-5.723, -9.984, 9.42], [0.0, -9.984, 9.42], [-2.862, -4.176, 9.421], [-8.585, -4.176, 9.421], [2.862, -9.806, 9.421], [-2.862, -9.806, 9.421], [-1.431, -1.408, 10.274], [-7.157, -1.399, 10.27], [-7.144, -7.036, 10.266], [-1.441, -7.028, 10.274], [-4.295, -1.421, 10.245], [-10.012, -1.432, 10.24], [1.441, -7.058, 10.233], [-4.296, -7.055, 10.22], [-0.005, -2.827, 11.123], [-5.743, -2.821, 11.154], [-5.723, -8.46, 11.058], [0.006, -8.434, 11.13], [-2.875, -0.03, 11.146], [-8.596, -0.024, 11.143], [-8.602, -5.668, 11.148], [-2.906, -5.665, 11.135], [-2.854, -2.814, 11.148], [-8.582, -2.816, 11.143], [2.878, -8.443, 11.136], [-2.864, -8.44, 11.14], [-5.696, -5.684, 11.114], [0.02, -5.677, 11.153], [-5.715, -0.036, 11.148], [0.026, -0.042, 11.168], [-4.31, -4.243, 11.858], [1.432, -4.244, 11.843], [1.436, -9.847, 11.828], [-4.299, -9.839, 11.86], [-1.441, -4.27, 11.816], [-7.15, -4.277, 11.848], [4.311, -9.857, 11.842], [-1.429, -9.854, 11.832], [-2.867, -1.394, 12.846], [-8.582, -1.39, 12.803], [2.864, -7.037, 12.782], [-2.871, -7.04, 12.775], [0.019, -1.475, 12.807], [-5.735, -1.45, 12.827], [-5.729, -7.055, 14.005], [0.003, -7.076, 12.883], [-1.453, -5.596, 13.426], [-7.134, -5.623, 13.444], [4.345, -11.258, 13.417], [-1.39, -11.233, 13.434], [-4.309, -5.622, 13.472], [1.423, -5.589, 13.421], [1.364, -11.233, 13.414], [-4.341, -11.249, 13.45], [-1.438, -2.878, 13.412], [-7.199, -2.86, 13.438], [-7.155, -8.487, 13.458], [-1.483, -8.515, 13.414], [-4.256, -2.859, 13.43], [1.484, -2.866, 13.439], [1.507, -8.516, 13.442], [-4.3, -8.473, 13.443], [-2.892, -4.232, 14.156], [-8.582, -4.274, 14.178], [2.902, -9.921, 14.126], [-2.875, -9.864, 14.161], [-0.017, -4.258, 14.178], [-5.739, -4.214, 14.202], [-5.711, -9.861, 14.216], [0.015, -9.8, 14.184], [-14.696, -3.538, 16.225], [-12.644, -1.661, 15.834], [-9.929, -1.606, 15.884], [-18.71, -1.274, 15.867], [-14.363, -6.553, 15.924], [-11.702, -5.612, 16.09], [-8.965, -4.83, 16.27], [-17.624, -3.947, 16.313], [-13.928, -9.326, 16.254], [-11.181, -8.494, 16.106], [-8.498, -7.588, 15.942], [-5.705, -7.062, 16.21], [-16.01, -1.118, 15.869], [-8.222, -10.5, 16.201], [-5.272, -10.195, 16.325], [-16.972, -2.167, 18.296], [-14.31, -1.426, 18.175], [-11.644, -0.731, 18.294], [-8.977, 0.002, 18.158], [-16.072, -5.244, 18.176], [-13.369, -4.554, 18.261], [-10.855, -3.532, 18.003], [-8.195, -2.878, 18.152], [-15.528, -8.211, 18.236], [-12.799, -7.498, 18.178], [-10.107, -6.653, 18.174], [-7.365, -5.933, 18.241], [-12.037, -10.623, 17.976], [-9.528, -9.607, 18.292], [-6.821, -8.89, 18.179], [-15.268, -3.32, 20.218], [-12.597, -2.569, 20.218], [-9.926, -1.818, 20.218], [-18.702, -1.068, 20.218], [-14.505, -6.322, 20.218], [-11.834, -5.572, 20.218], [-9.163, -4.821, 20.218], [-17.939, -4.07, 20.218], [-13.742, -9.325, 20.218], [-11.071, -8.574, 20.218], [-8.4, -7.824, 20.218], [-5.729, -7.073, 20.218], [-16.031, -0.317, 20.218], [-7.636, -10.826, 20.218], [-4.966, -10.076, 20.218], [-16.985, -2.194, 22.268], [-14.314, -1.443, 22.268], [-11.643, -0.692, 22.268], [-8.972, 0.058, 22.268], [-16.222, -5.196, 22.268], [-13.551, -4.446, 22.268], [-10.88, -3.695, 22.268], [-8.209, -2.944, 22.268], [-15.459, -8.199, 22.268], [-12.788, -7.448, 22.268], [-10.117, -6.698, 22.268], [-7.446, -5.947, 22.268], [-12.025, -10.451, 22.268], [-9.354, -9.7, 22.268], [-6.683, -8.95, 22.268]]}, "notes_on_the_results": {"warnings": ["Relaxed from where they part, the two sides would give 2.02 J/m². The work to part is less, since a side lies lower when it's relaxed as it was first made."]}, "run_times": ["search of a film's placings with PET-MAD (188 atoms): 124 s on 16 vCPUs (AMD EPYC).", "r²SCAN+rVV10 relaxation of a slab, 6 runs (60 to 188 atoms): 75 to 5,002 s each on 16 vCPUs (AMD EPYC, Intel Xeon)."]}